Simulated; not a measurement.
{"formula": "Ag2Nb(S2)(P2S6)", "space_group": "Pnma", "property": "relaxed structure and ground state", "method": {"name": "LAK", "program": "VASP 6.6.1", "in_general": "The crystal is relaxed with density functional theory in VASP, a plane-wave PAW code, using LAK, a meta-GGA functional, with spin. DFT starts from a learned potential's guess (PET-MAD or PET-OMat) where that lies near the starting structure, and from the starting structure too where the guess goes far. A few collinear magnetic orders are tried wherever a moment survives, and the relaxation keeps the starting symmetry unless such an order lowers it. All this is at 0 K, for perfectly ordered crystals, without zero-point energy, spin–orbit coupling, a Hubbard U or long-range dispersion forces. VASP gives the energies, forces and stresses, and our own optimiser moves the atoms and the cell, with the stress corrected for the finite cutoff."}, "values": {"volume_Å3_per_atom": 22.57, "density_g_per_cm3": 3.55, "formation_energy_eV_per_atom": -0.538, "band_gap_eV": 2.15, "least_direct_gap_eV": 2.17, "magnetic_order": "none"}, "structure": {"cell": {"a": 12.543, "b": 27.046, "c": 6.92}, "sites": [["Ag", "8d", 0.0831, 0.0565, -0.0008], ["Ag", "8d", 0.1543, 0.0413, 0.5256], ["Nb", "8d", 0.1382, 0.6968, 0.9745], ["P", "8d", 0.1124, 0.608, 0.3173], ["P", "8d", 0.1629, 0.6087, 0.6323], ["S", "4c", 0.0262, 0.25, 0.0518], ["S", "4c", 0.1972, 0.25, 0.5046], ["S", "4c", 0.2904, 0.25, 0.7414], ["S", "4c", 0.4338, 0.25, 0.2101], ["S", "8d", 0.0146, 0.6651, 0.2588], ["S", "8d", 0.0288, 0.6227, 0.7839], ["S", "8d", 0.0382, 0.5408, 0.2894], ["S", "8d", 0.2405, 0.5426, 0.6754], ["S", "8d", 0.2391, 0.1659, 0.1866], ["S", "8d", 0.2453, 0.6214, 0.1599]], "relaxed_in": "LAK", "starting_structure": "a measured one from the Crystallography Open Database", "before_relaxation": {"space_group": "Pnma", "cell": {"a": 12.219, "b": 26.372, "c": 6.752}, "sites": [["Ag", "8d", 0.0848, 0.0546, 0.0133], ["Ag", "8d", 0.1493, 0.0437, 0.5078], ["Nb", "8d", 0.1325, 0.6956, 0.9667], ["P", "8d", 0.1068, 0.6064, 0.3074], ["P", "8d", 0.1576, 0.6071, 0.6257], ["S", "4c", 0.0351, 0.25, 0.0604], ["S", "4c", 0.2002, 0.25, 0.4996], ["S", "4c", 0.2977, 0.25, 0.7404], ["S", "4c", 0.4388, 0.25, 0.1957], ["S", "8d", 0.005, 0.6645, 0.251], ["S", "8d", 0.0188, 0.6228, 0.7765], ["S", "8d", 0.0309, 0.5375, 0.2804], ["S", "8d", 0.2346, 0.5393, 0.6737], ["S", "8d", 0.2417, 0.1659, 0.1764], ["S", "8d", 0.2434, 0.6213, 0.1479]]}}, "measured": ["The calculation began from the structure of COD 1509676 (Wu and Bensch, Journal of Solid State Chemistry, 2008, doi:10.1016/j.jssc.2008.11.017)."], "notes_on_the_results": {"notes": ["Relaxed Ag₂Nb(S₂)(P₂S₆): space group Pnma, 104 atoms in the primitive cell, 22.57 Å³ per atom, 3.55 g/cm³", "Neighbours: Ag1 has 4 S (2 at 2.55, 1 at 2.73 and 1 at 3.36 Å) and 1 Ag at 3.42 Å [AgS₄, with angles of 75 to 150°; 2 more S at 3.64 to 3.65 Å]. Ag2 has 5 S (4 at 2.67 to 2.76 and 1 at 3.12 Å) and 1 Ag at 3.42 Å. Nb has 8 S at 2.50 to 2.76 Å and 1 Nb at 2.88 Å. P1 and P2 have 3 S at 2.01 to 2.06 Å and 1 P at 2.27 Å. S1, S2, S3 and S4 have 1 S at 2.01 Å and 2 Nb at 2.50 to 2.53 Å. S5 and S9 have 1 P at 2.01 Å and 1 Nb at 2.65 Å (P–S–Nb 92°). S6 and S10 have 1 P at 2.02 Å, 1 Ag at 2.67 to 2.73 Å and 1 Nb at 2.76 Å. S7 has 1 P at 2.05 Å and 4 Ag (2 at 2.55 to 2.73 and 2 at 3.12 to 3.36 Å). S8 has 1 P at 2.06 Å and 3 Ag (1 at 2.55, 1 at 2.72 and 1 at 2.76 Å). The shortest Ag–P distance is 3.57 Å.", "DFT ends in this structure both from the starting structure and from a learned potential's guess.", "Formation energy: −0.538 eV per atom, from fcc Ag (space group Fm-3m), bcc Nb (space group Im-3m), black P (space group Cmce; measured enthalpies usually start from red P or else from white P, which lies higher) and orthorhombic S₈ (space group Fddd).", "Magnetism: no moments survive from a start with parallel spins.", "Band gap (LAK): 2.15 eV, indirect, from Γ to a point near k = (0, 0, 0.17). At their nearest, the two edges' k-points lie 0.15 Å⁻¹ apart. The least direct gap is 2.17 eV, at Γ. Here k is in the reciprocal axes of the conventional cell."]}, "run_times": {"this_calculation": ["The learned potential PET-MAD, first guess at the structure, which DFT may not use (104 atoms): 31 s on 4 vCPUs (AMD EPYC).", "VASP, LAK single point, 3 runs (104 atoms): from 59 min to 75 min (both of those: 4 k-points, spin-polarised, light settings) on 16 vCPUs (AMD EPYC), summing to 3.4 h.", "The learned potential PET-OMat, finite-difference Hessian to precondition DFT's relaxation, 2 runs (104 atoms): 32 to 43 s each on 4 vCPUs (AMD EPYC).", "VASP, LAK relaxation, 2 runs (104 atoms, 4 k-points, 10 steps): 3.5 to 4.9 h each on 32 vCPUs (AMD EPYC).", "VASP, LAK single point with band energies (104 atoms, 6 k-points, bands at 48 k-points): 5.0 h on 32 vCPUs (Intel Xeon).", "Together these used 482 vCPU-hours."]}}